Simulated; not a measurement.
{"formula": "AuInGa2", "space_group": "R3m", "property": "Bader charges", "method": {"name": "r²SCAN, with Bader's analysis of the density", "program": "our DFT code", "known_error": "In our tests on over 100 crystals, our DFT code's and VASP's mean charges of an element differed by 0.01 e in the median, and by about 0.3 e at most, in perchlorates, where our DFT code's match a calculation with all the electrons."}, "notes": ["Sites are numbered by element in the order of the structure's list, and are given only where an element's atoms differ by 0.05 e or more.", "A Bader charge is not an oxidation state: in a salt it's usually smaller, and in an alloy it also counts how the atoms share the space.", "Our own script averages the atoms' charges, and gives any maximum of the density on a bond between two like atoms of a non-metal or metalloid to those atoms.", "Electrons between the atoms, as in an electride, count as an atom's unless the density has a maximum there.", "The values leave out spin–orbit coupling."], "values": {"mean_charges_e": {"Au": -0.94, "In": 0.38, "Ga": 0.28}, "charges_of_unlike_sites_e": {"Ga1": 0.35, "Ga2": 0.21}, "mean_basin_volumes_Å3": {"Au": 24.6, "In": 24.1, "Ga": 18.0}}, "structure": {"cell": {"a": 4.289, "c": 15.953}, "sites": [["Au", "3a", 0, 0, 0], ["In", "3a", 0, 0, 0.178], ["Ga", "3a", 0, 0, 0.3955], ["Ga", "3a", 0, 0, 0.6033]], "relaxed_in": "r²SCAN", "starting_structure": "a calculated one from the Alexandria database"}, "ground_state": {"method": "r²SCAN", "program": "our DFT code", "energy_above_hull_meV_per_atom": 134, "magnetic_order": "none"}, "run_times": {"this_property": ["Our DFT code, r²SCAN single point with Bader charges (4 atoms, 2,560 k-points): 51 s on 4 vCPUs (Intel Xeon)."]}}